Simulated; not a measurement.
{"formula": "KY(CO3)2", "space_group": "C2/c", "property": "band gap", "method": {"name": "HSE06, without phonons or spin–orbit coupling, but for the values that name the coupling", "program": "dft"}, "notes": ["Coordinates of k are in the reciprocal axes of the conventional cell."], "values": {"band_gap_eV": 6.19, "gap_type": "direct", "valence_top_at": "zone-boundary point k = (0, 1, 0)", "conduction_bottom_at": "zone-boundary point k = (0, 1, 0)", "least_direct_gap_eV": 6.19, "band_gap_with_spin_orbit_eV": 6.19}, "structure": {"cell": {"a": 8.388, "b": 9.565, "c": 6.908, "beta": 110.18}, "sites": [["K", "4e", 0, 0.1234, 0.25], ["Y", "4e", 0, 0.5945, 0.25], ["C", "8f", 0.2311, 0.3756, 0.2549], ["O", "8f", 0.0848, 0.3826, 0.105], ["O", "8f", 0.1739, 0.2302, 0.7233], ["O", "8f", 0.2317, 0.0212, 0.619]], "relaxed_in": "r²SCAN", "starting_structure": "a calculated one from the Materials Project"}, "ground_state": {"method": "r²SCAN", "program": "dft", "energy_above_hull_meV_per_atom": 0, "band_gap_eV": 4.89, "magnetic_order": "none"}, "notes_on_the_results": {"notes": ["Spin–orbit coupling doesn't change the gap in r²SCAN on this structure, and so is taken not to change HSE06's."], "on_the_method": {"known_error": "In our tests on 19 crystals other than halides to which it gave over 6 eV, HSE06 missed the measured gap, mostly an edge of absorption, by 0.65 eV on average, and was usually too narrow."}}, "run_times": {"this_property": ["HSE06 single point with band energies (20 atoms, 3×3×3 k-mesh, bands at 5 k-points): 20 s on 16 vCPUs (AMD EPYC).", "r²SCAN+SOC single point with band energies (20 atoms, 45 k-points, with a search for the band edges over many further k-points): 25 s on 16 vCPUs (Intel Xeon).", "Together these used 12 vCPU-minutes.", "Of these, the runs added for a study of the band edges with spin–orbit coupling (methods run: r²SCAN+SOC) used 6.7 vCPU-minutes.", "A calculation may also rest on runs that weren't added for it."]}}